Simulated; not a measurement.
{"formula": "Pm2MnCl8", "space_group": "C2/m", "property": "band gap", "method": {"name": "HSE06, without phonons or spin–orbit coupling", "program": "our DFT code", "known_error": "We have no test on such salts of divalent manganese, and in our tests on ten ionic halides without moments, to which it gave 4 to 6 eV, HSE06 was 1.1 to 2.6 eV narrower than the measured band gap."}, "notes": ["The least direct gap is taken within one spin.", "Real 4f levels can lie within the gap, and absorb light below it.", "Excitations within a partly filled d shell can absorb light far below this gap.", "Coordinates of k are in the reciprocal axes of the conventional cell.", "The remaining notes are on the crystal's structure and ground state.", "Pm is calculated as trivalent, with its 4f electrons held in the core, so their moment and levels are left out. Its PAW file is pslibrary's, regenerated with an added f projector that was set by agreement with VASP.", "r²SCAN+U+rVV10 can choose the wrong magnetic order, or give one to a crystal that really has none."], "caution": "The crystal's structure or ground state is in some doubt; see the notes after the results.", "values": {"band_gap_eV": 4.26, "gap_type": "between opposite spins", "valence_top_at": "zone-boundary point k = (1, 0, −0.5)", "conduction_bottom_at": "zone-boundary point k = (1, 0, 0)", "least_direct_gap_eV": 4.34, "least_direct_gap_at": "Γ", "sizes_of_the_largest_moments_within_atomic_spheres_μB": {"Mn": 4.52}}, "structure": {"cell": {"a": 19.834, "b": 3.892, "c": 7.216, "beta": 94.43}, "sites": [["Pm", "4i", 0.3438, 0, 0.6758], ["Mn", "2a", 0, 0, 0], ["Cl", "4i", 0.1056, 0, 0.5329], ["Cl", "4i", 0.129, 0, 0.0334], ["Cl", "4i", 0.2609, 0, 0.3132], ["Cl", "4i", 0.4892, 0, 0.7698]], "relaxed_in": "r²SCAN+U+rVV10 (U = 1.7 eV on Mn)", "starting_structure": "a calculated one from the Alexandria database"}, "ground_state": {"method": "r²SCAN+U+rVV10", "program": "our DFT code", "energy_above_hull_meV_per_atom": 39, "band_gap_eV": 3.45, "magnetic_order_without_4f_moments": "ferromagnetic", "kind_of_order_is_decided_in_this_method": false}, "notes_on_the_results": {"notes": ["The valence top is in the majority spin, and the conduction bottom in the other.", "The remaining notes are on the crystal's structure and ground state.", "The magnetic order is undecided, since the lowest states are too close to rank with confidence."]}, "run_times": {"this_property": ["Our DFT code, HSE06 single point with band energies (11 atoms, 25 k-points, bands at 5 k-points, spin-polarised): 94 s on 16 vCPUs (AMD EPYC)."]}}